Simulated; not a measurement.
{"formula": "ScZn11Ga", "space_group": "C2/m", "property": "optical response and colour of a metal", "method": {"name": "r²SCAN", "program": "dft", "known_error": "In our tests on 21 metals, its reflectance near 633 nm missed the measured one by 4 percentage points in the median, but by 19 to 28 in copper, TiN and AuAl₂, and in an earlier test by 38 in VN."}, "notes": ["The spectrum is that of independent particles, without local fields or spin–orbit coupling. The free electrons' damping isn't calculated, but taken as 0.1 eV. The transitions between bands are smeared by 0.1 eV, and their lifetimes, which would smooth peaks and dips, are left out.", "A reflectance is a flat surface's at normal incidence, and the colour is that of its mirror reflection in daylight. They and ε are means over polarisations. The film is free-standing and has that mean ε, and the sunlight is AM1.5G. The sphere is far smaller than the wavelength, and a value for a range is a mean over photon energy. The dip is the lowest clear local minimum from 390 to 750 nm, and its place is only rough.", "The lowest plasmon is taken as the first energy at which ε₁ rises through zero with an ε₂ under 2, or under 5 if that zero is sharp. The strongest peak of energy loss can lie far higher. Over 8 eV ε₁ often grazes zero, so the plasmon can be many eV wide, and another zero could have counted. Its energy hasn't been tested against measurement."], "values": {"unscreened_plasma_energy_of_free_electrons_eV": 5.65, "least_unscreened_plasma_energy_over_polarisations_eV": 5.08, "polarisation_of_plasmon_and_onset": "in the direction in which the crystal conducts best", "lowest_plasmon_eV": 12.8, "interband_onset_eV": null, "reflectance_percent": {"450 nm": 71, "550 nm": 69, "633 nm": 66, "650 nm": 65}, "permittivity_at_633_nm": {"ε1": -0.07, "ε2": 46}, "dip_in_reflectance": {"wavelength_nm": 700, "reflectance_percent": 64}, "interband_ε2": {"0.5 eV": 60, "0.75 eV": 42, "1 eV": 43, "1.25 eV": 40, "1.5 eV": 42, "2 eV": 46, "3 eV": 24, "5 eV": 3.9}, "plasmonic_quality_−ε1/ε2_at_633_nm": 0.0, "colour_CIELAB": {"L*": 86, "a*": -1, "b*": -1, "C*": 2}, "sunlight_absorbed_by_an_opaque_piece_percent": 32, "daylight_through_a_10_nm_film_percent": 9, "width_of_hyperbolic_range_eV": 0.0, "absorption_of_a_small_sphere_in_water_um2_per_um3": {"400 to 700 nm": 7.1, "700 to 1350 nm": 3.3}, "mean_interband_ε2_from_800_to_2500_nm": 43}, "structure": {"cell": {"a": 5.169, "b": 12.247, "c": 6.636, "beta": 112.86}, "sites": [["Sc", "2a", 0, 0, 0], ["Zn", "2c", 0, 0, 0.5], ["Zn", "4e", 0.25, 0.25, 0], ["Zn", "8j", 0.1109, 0.3922, 0.213], ["Zn", "8j", 0.1677, 0.1775, 0.3512], ["Ga", "2d", 0, 0.5, 0.5]], "relaxed_in": "r²SCAN", "starting_structure": "a calculated one from the Alexandria database"}, "ground_state": {"method": "r²SCAN", "program": "dft", "energy_above_hull_meV_per_atom": 26, "magnetic_order": "none"}, "notes_on_the_results": {"notes": ["The free electrons' plasma energy is 5.65 eV (6.6 along a, 5.1 perpendicular to the ab plane and 5.1 along b). The plasmon is given for light polarised in the direction in which the crystal conducts best. That polarisation's ε₁ first rises through zero at 1.45 eV, but with an ε₂ of 41 that is too damped to count as a plasmon. The lowest zero that is sharp, or has little loss, is the plasmon at 12.80 eV.", "For light polarised in the direction in which the crystal conducts best, the ε₂ of the transitions between bands is already over 1 at 0.3 eV, the lowest energy that is looked at, so no onset is given. A clear window, in which it stays under 1 just above the plasmon, is looked for only where the plasmon lies under 5 eV.", "At 633 nm, by axis, ε is −4.9 + 47i at 14° from a, 1.8 + 46i along b and 2.9 + 44i at 37° from c. Depending on the polarisation, the reflectance runs from 65 to 68%, a contrast of 3 points.", "The absorption of a small sphere of it in water has no strong, clear peak between 0.5 and 5 eV, but rises to 50 μm² per μm³ by 5 eV. The sphere's plasmon needs ε₁ near −3.5 and a small ε₂.", "From 0.84 eV to 1.45 eV, ε₁ is negative for one polarisation and positive for another, and that is the widest of several such stretches. But to count as hyperbolic it has to be larger in size than ε₂ in both, and no such range is 0.05 eV wide. Within that stretch it comes nearest at 1.22 eV, where ε is −5.5 + 38i along a and 5.9 + 43i perpendicular to the ab plane."]}, "run_times": {"this_property": ["r²SCAN single point with independent-particle optics (13 atoms, 375 k-points, 145 bands, k·p interpolation between the k-points): 70 s on 16 vCPUs (AMD EPYC)."]}}